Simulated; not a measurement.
{"material": "amorphous Sn₃₁Zn₃₀Mg₂₄Ga₁₅ oxide", "nominal_atomic_percent": {"Ga": 6.29, "Mg": 10.06, "O": 58.07, "Sn": 13.0, "Zn": 12.58}, "how_its_cells_were_made": "The learned potential PET-MAD-S 1.6 cooled 6 melts of about 99 atoms (starting temperature 3100 to 3600 K) at 67 to 79 K/ps, with its pressure corrected to DFT's, to 45% of their starting temperature, and then to 300 K in a few ps. VASP, in r²SCAN+rVV10 without spin, then relaxed each glass's atoms and volume at 0 K. Springs kept the hot anions from pairing. So fast a quench leaves more disorder than a real glass has, and the composition may really crystallise or unmix.", "cell": "Number 2 of 6. One cell's values scatter about the glass's.", "atoms_in_the_cell": {"Ga": 6, "Mg": 10, "O": 57, "Sn": 13, "Zn": 12}, "structure": {"method": "A learned potential's quench, last relaxed in r²SCAN+rVV10 by our DFT code.", "cubic_cell_side_angstrom": 10.505, "positions_angstrom": {"Ga": [[6.12, 5.22, 7.6], [2.43, 3.14, 3.76], [10.12, 2.85, 4.92], [6.61, 7.62, 2.17], [9.2, 9.65, 0.98], [1.94, 10.21, 0.83]], "Mg": [[6.91, 7.61, 5.46], [0.08, 2.23, 1.86], [7.69, 2.59, 8.79], [5.26, 5.38, 1.05], [1.72, 8.63, 6.05], [1.66, 4.17, 6.53], [5.26, 5.1, 4.14], [7.99, 0.21, 3.54], [8.28, 4.8, 3.09], [6.11, 7.75, 9.02]], "O": [[6.53, 8.76, 7.07], [8.91, 3.16, 2.14], [9.65, 7.35, 9.85], [5.64, 3.26, 5.01], [6.73, 6.74, 0.5], [7.58, 6.49, 8.39], [0.82, 2.1, 3.74], [4.92, 6.29, 8.74], [6.34, 4.28, 2.35], [7.38, 4.16, 10.15], [2.43, 9.72, 2.59], [0.5, 7.68, 4.54], [4.42, 0.92, 7.21], [3.27, 4.79, 4.09], [2.05, 6.84, 2.31], [2.76, 5.68, 7.05], [0.93, 7.9, 7.66], [2.0, 3.55, 8.59], [7.25, 1.27, 7.45], [3.62, 8.94, 7.01], [1.46, 1.44, 0.75], [9.52, 1.99, 9.34], [2.82, 9.06, 10.18], [8.76, 6.9, 5.95], [9.73, 0.29, 2.38], [6.26, 0.74, 4.87], [4.94, 6.65, 2.61], [4.79, 3.81, 7.99], [4.04, 4.13, 0.11], [8.31, 8.51, 2.14], [5.26, 8.75, 4.49], [4.05, 1.0, 10.35], [0.87, 10.29, 5.48], [7.4, 6.6, 3.66], [5.69, 6.06, 5.97], [3.64, 2.19, 2.75], [0.61, 4.67, 4.9], [7.46, 3.92, 7.27], [0.12, 2.75, 6.76], [3.0, 7.56, 4.82], [0.29, 9.55, 0.07], [5.36, 9.06, 1.77], [6.47, 1.87, 10.18], [1.98, 6.17, 10.09], [1.74, 0.46, 8.24], [5.45, 9.57, 9.28], [6.62, 1.12, 2.19], [9.26, 9.53, 7.81], [2.63, 2.65, 5.64], [10.07, 4.63, 10.48], [9.74, 6.06, 2.34], [10.09, 5.26, 7.79], [8.88, 1.36, 5.02], [8.51, 3.86, 4.81], [7.76, 10.01, 10.39], [8.34, 9.15, 4.71], [1.51, 3.88, 1.97]], "Sn": [[7.23, 2.87, 1.26], [0.05, 3.56, 8.76], [9.53, 7.42, 7.77], [8.39, 5.86, 10.19], [3.54, 10.22, 8.69], [7.28, 2.38, 5.8], [9.21, 7.58, 3.79], [1.76, 6.12, 4.16], [5.86, 0.05, 0.5], [3.26, 5.12, 8.91], [0.92, 5.58, 1.19], [3.82, 8.28, 3.05], [5.26, 9.96, 6.09]], "Zn": [[5.23, 1.81, 3.59], [4.34, 2.77, 6.42], [1.58, 1.28, 6.52], [4.04, 7.0, 6.5], [9.44, 10.18, 5.97], [8.9, 5.01, 6.29], [2.92, 2.68, 0.98], [7.45, 10.09, 8.34], [4.79, 2.61, 9.48], [1.31, 7.95, 9.55], [0.86, 0.07, 3.58], [10.47, 0.24, 8.97]]}}, "density": {"method": "The volume that VASP's r²SCAN+rVV10 gave after the learned potential's quench.", "known_error": "It was 4% from the measured density (root mean square) in 45 oxide glasses and dense films.", "g_per_cm3": 5.59}, "thermal_conductivity": {"method": "Calculated by the harmonic theory of Allen and Feldman, in r²SCAN+rVV10 without spin, by our plane-wave PAW DFT code. That relaxed the cell's atoms again at its volume, to 0.003 eV/Å, and found its force constants by perturbation theory, at 500 eV and Γ. They were interpolated to 4×4×4 wavevectors, with the long-ranged forces of the Born charges. A mode's diffusivity sums its couplings to the others by the heat flux, and we gave that sum's delta function a Gaussian's standard deviation of 1.1 meV, which is four spacings of the lower half of the modes. The modes have Bose–Einstein statistics, and the structure is frozen at every temperature. Anharmonicity, the long free paths of sound waves, any electrons' heat and a film's interfaces are left out.", "known_error": "It usually reads low, and it failed its check on films. For about 55 bulk oxide glasses at room temperature, it gave a median 0.8 of the measured value, and 0.65 to 1.1 for eight in ten. About a quarter of those were measured as diffusivities, which we multiplied by our own heat capacities. For 19 oxide and nitride films the median was 0.8 too, but that range was 0.5 to 1.6, and it predicted the changes between one laboratory's films no better than assuming none. In–Zn and In–Ga–Zn oxides read 0.45 to 0.75, and no oxide of Hf or Zr could be checked. Other temperatures are nearly unchecked, and the cold values can be much lower still, as Si₃N₄'s was at 100 K.", "at_300_k_w_per_m_k": 0.872, "along_x_y_and_z_at_300_k_w_per_m_k": [0.83, 0.884, 0.9], "by_temperature_w_per_m_k": {"100 K": 0.466, "150 K": 0.626, "200 K": 0.738, "250 K": 0.817, "300 K": 0.872, "400 K": 0.939, "500 K": 0.975, "600 K": 0.997}}, "dielectric_response": {"method": "Perturbation theory in r²SCAN+rVV10 by our DFT code, on a shifted 2×2×2 mesh, with the ions' part from the harmonic modes at Γ. One soft mode can dominate that part in a cell.", "known_error": "These weren't themselves checked against measurements. In 356 oxide cells both constants were a median 2% above those of a method in VASP, whose static constant erred by about 25% against measured oxides. That one was 1.6 to 1.8 times too high for five of nine films with much La or Zr, and only 0.4 to 0.6 of the four highest measured constants, those of Nb₂O₅, SrTa₂O₆, LaLuO₃ and a bismuth borate.", "electronic_dielectric_constant": 3.94, "static_dielectric_constant": 14.8, "mean_born_charges_e": {"Ga": 3.02, "Mg": 2.11, "O": -2.02, "Sn": 3.87, "Zn": 2.14}}, "run_times": ["r²SCAN+rVV10 relaxation, perturbation theory with a field and Allen–Feldman sums in our DFT code (98 atoms): 541 s on 16 vCPUs (AMD EPYC)."]}